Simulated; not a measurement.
{"material": "amorphous SiO₂/largely crystalline HfO₂ with an oxide layer of 75% P and 25% Ba", "family": "dipole layers between amorphous silica and largely crystalline hafnia", "design": {"dopant": "P", "codopant": "Ba", "share": 25}, "added_cations_1e14_per_cm2": {"Ba": 1.81, "P": 5.44}, "method": "Learned potentials made this structure. NEP89 quenched the two films, and PET-MAD relaxed them, and then, with every mass set to 25 u, melted the middle of the stack at 5000 K, held it at 3200 K for 4.5 ps, cooled it to 1400 K in 9 ps and then to 100 K, and relaxed it. r²SCAN at 500 eV (PAW, Γ point, dipole correction) then relaxed it for up to 12 steps, towards 0.12 eV/Å. Atoms tagged 0 stayed where the potentials put them, and those tagged 2 moved as one body. The undoped stacks' and crystalline oxides' values were calculated beforehand in the DFT code, with the same PAW files. A threshold shift is the vacuum step of a blank, which is the same stack with a layer of HfO₂, less this stack's. In trials with P alone, no chain of bonds joined the silica to the hafnia in 3 of 16 cells. The shift of such a cell is that of two separate faces with the oxide between them, and not of a bonded gate stack.", "check_against_measurements": "This method missed its check: for six elements, differences between mean shifts were 0.32 V off, where 0.25 was allowed and predicting no change gives 0.44. That supports a large change's direction, and not its size. The other quantities are unchecked. No measured shift was compared for Ba. No measured shift was compared for P.", "limits": "There is no silicon channel, gate metal or fixed charge, and the layer was put at the interface by hand. The potentials have no explicit long-range electrostatics. PET-MAD's energies favour large dipoles more than r²SCAN's do, so it probably exaggerates differences between layers. The slab's free faces can set its gap. The melt's height is fixed by an assumed volume for each oxide, which the added thickness mostly repeats.", "note": "This is one small glass. Its step scatters from glass to glass by 0.6 to 1.2 V, depending on the layer, so only the mean of many is a prediction. A state's shares are as the DFT code divides it among the atoms, and another division would give other shares.", "zero_of_the_shifts": "The blank only adds HfO₂ to HfO₂, which should shift nothing, yet its vacuum step lies 0.26 ± 0.05 V from that of the stack with no layer, for an unknown cause. So the zero of these shifts is unsure by about that much, and those from the blank were mostly more negative than the measured ones.", "threshold_shift_of_all_cells_V": {"mean": -0.817, "standard_error": 0.097, "cells": 127, "mean_from_the_stack_with_no_layer": -0.553}, "r2SCAN": {"vacuum_step_hafnia_less_silica_eV": -1.154, "slab_gap_eV": 3.896, "highest_filled_state_shares": {"O": 0.95, "Si": 0.0, "Hf": 0.05, "P": 0.0, "Ba": 0.0}, "lowest_empty_state_shares": {"O": 0.37, "Si": 0.0, "Hf": 0.62, "P": 0.01, "Ba": 0.0}, "threshold_shift_V": -0.197, "largest_force_left_eV_per_angstrom": 1.551, "dopants": {"Ba": {"effective_coordination_number": 4.74, "oxygen_bond_angstrom": 2.659, "share_of_its_oxygens_on_Si": 0.55, "share_of_its_oxygens_on_Hf": 0.27}, "P": {"effective_coordination_number": 3.94, "oxygen_bond_angstrom": 1.539, "share_of_its_oxygens_on_Si": 0.04, "share_of_its_oxygens_on_Hf": 0.83}}, "Si_O_Si_bridges": 46, "oxygens_on_one_Si": 4, "O_O_bonds": 0}, "structure_from_the_learned_potentials": {"cell_angstrom": [10.5, 10.5, 30.0], "elements": "O O O O Si O O Si O Si O Si O O O O O Si Si O O Si Si Si O Si O O O Si O O O Si Si O O O Si O Si O O Si O Si O O Si O O O O O Si O O O O O O Si O Si Si O O O Si O O Si O O Hf O O O O O Hf O Hf Hf O O O Hf Hf O Hf Hf O O Hf Hf O O O O O O O O O Hf O O Hf Hf O O O O O O O Hf O O O Hf Hf Hf O Hf Hf O O O Hf O O O Hf O O O Hf O Hf O Hf O O O O O P O O O P O P O P O O O O O Ba Ba P O P O O", "tags": "1110101011001110101010100111111101010000011100000000000110011100111100011122121222121121222221111111221212212122121121211121112222122112211121221111111111111111111111111", "positions_angstrom": [[1.736, 6.597, 9.573], [7.704, 8.279, 9.607], [9.739, 2.098, 12.0], [5.884, 2.443, 5.477], [0.632, 1.438, 11.447], [0.564, 1.267, 5.392], [4.929, 0.582, 12.737], [8.22, 1.629, 8.277], [8.837, 5.97, 9.299], [3.059, 5.809, 10.11], [4.979, 0.571, 7.242], [3.121, 4.092, 7.66], [4.417, 8.121, 15.319], [0.383, 8.702, 9.989], [0.382, 7.755, 12.623], [8.508, 2.124, 5.237], [8.922, 9.164, 11.721], [9.2, 8.319, 5.854], [1.546, 8.129, 9.004], [8.0, 7.351, 5.248], [5.58, 0.823, 9.94], [5.835, 0.018, 8.495], [7.611, 8.24, 11.232], [1.862, 1.843, 8.754], [3.276, 1.653, 5.608], [4.266, 7.992, 8.979], [8.49, 1.966, 9.779], [3.574, 4.887, 8.933], [2.767, 4.676, 11.246], [10.451, 6.207, 13.029], [8.072, 4.1, 11.167], [10.193, 5.484, 11.593], [7.012, 6.582, 7.525], [8.744, 5.54, 10.864], [3.934, 6.487, 6.147], [2.949, 8.902, 9.287], [9.583, 1.3, 7.474], [5.411, 6.386, 5.452], [4.66, 1.943, 6.427], [0.157, 7.94, 5.205], [6.974, 6.236, 5.924], [0.728, 10.389, 11.96], [3.063, 2.252, 9.755], [8.342, 2.518, 11.26], [1.915, 0.639, 7.663], [9.534, 1.0, 5.87], [1.792, 3.168, 7.792], [2.84, 7.321, 5.288], [8.152, 7.243, 8.485], [7.395, 0.229, 8.089], [2.162, 9.77, 5.402], [4.149, 7.168, 7.588], [7.429, 4.682, 5.606], [3.195, 5.057, 6.372], [1.643, 8.293, 5.784], [4.658, 2.83, 11.567], [4.261, 6.92, 10.236], [9.048, 9.944, 5.603], [7.467, 2.858, 7.519], [7.879, 6.673, 11.625], [7.074, 1.779, 11.943], [5.491, 1.402, 11.491], [4.41, 3.12, 7.516], [1.981, 0.748, 6.017], [3.117, 3.069, 11.177], [0.667, 1.527, 9.822], [5.487, 8.983, 8.752], [1.939, 2.249, 12.036], [7.337, 3.072, 5.911], [9.196, 7.953, 7.457], [1.437, 8.235, 7.382], [0.024, 8.966, 11.568], [7.084, 0.956, 16.519], [0.55, 5.331, 19.679], [2.278, 0.56, 24.367], [0.525, 6.959, 24.791], [0.535, 0.292, 15.07], [2.281, 9.807, 22.783], [3.741, 3.246, 21.044], [5.779, 9.814, 22.779], [9.277, 0.562, 24.365], [5.778, 7.287, 22.98], [9.496, 4.483, 20.701], [5.778, 0.564, 24.364], [8.699, 0.524, 18.814], [9.255, 5.065, 16.822], [5.778, 2.037, 22.974], [9.259, 9.968, 20.569], [7.529, 8.401, 23.263], [7.529, 4.519, 24.736], [5.778, 5.814, 24.368], [0.53, 3.147, 23.265], [4.029, 4.518, 24.74], [0.465, 8.828, 21.076], [7.702, 2.27, 19.458], [8.027, 5.128, 15.412], [7.208, 3.226, 15.322], [2.814, 8.494, 18.816], [5.702, 1.704, 19.554], [6.588, 8.464, 16.49], [0.528, 4.517, 24.736], [9.279, 7.282, 22.97], [9.275, 3.489, 18.996], [7.531, 6.961, 24.79], [7.738, 3.378, 21.079], [7.529, 3.151, 23.262], [2.278, 7.28, 22.977], [7.632, 8.516, 21.114], [4.027, 8.399, 23.267], [2.289, 9.562, 20.504], [7.528, 9.769, 24.738], [0.527, 9.766, 24.734], [4.178, 8.702, 21.078], [2.278, 2.03, 22.976], [6.875, 3.142, 17.76], [0.419, 2.131, 17.668], [4.026, 6.96, 24.795], [3.773, 2.227, 19.371], [9.279, 2.033, 22.976], [3.638, 0.6, 20.575], [2.407, 3.637, 18.824], [7.595, 9.804, 17.612], [4.028, 3.15, 23.265], [4.529, 7.493, 19.457], [0.729, 0.506, 19.761], [0.453, 4.358, 17.781], [2.278, 5.81, 24.369], [5.778, 4.565, 22.781], [4.028, 1.71, 24.791], [4.029, 9.768, 24.74], [2.526, 7.376, 16.731], [7.527, 1.711, 24.789], [9.276, 9.81, 22.78], [1.434, 6.124, 17.528], [5.67, 10.471, 20.726], [9.279, 4.56, 22.779], [0.528, 1.708, 24.794], [3.59, 6.057, 20.239], [2.24, 4.63, 20.606], [0.578, 10.11, 17.542], [9.278, 5.813, 24.363], [0.596, 3.368, 21.243], [0.529, 8.396, 23.262], [2.28, 4.559, 22.784], [8.618, 8.425, 19.003], [6.014, 9.521, 19.005], [6.532, 6.91, 19.458], [4.988, 2.285, 16.278], [0.17, 9.718, 16.025], [9.171, 5.954, 14.023], [3.027, 3.787, 14.094], [7.61, 0.638, 20.987], [6.471, 2.428, 16.461], [6.29, 6.227, 15.617], [7.838, 7.448, 19.972], [9.161, 9.423, 16.181], [2.132, 4.762, 14.782], [1.258, 4.066, 15.843], [2.911, 5.953, 15.374], [8.712, 6.354, 20.456], [1.203, 5.462, 13.717], [1.03, 8.448, 15.851], [3.109, 1.322, 14.512], [7.107, 10.205, 13.808], [1.049, 0.928, 18.264], [6.391, 8.845, 11.973], [5.485, 7.442, 16.135], [4.66, 6.994, 17.418], [2.579, 0.939, 18.178]]}, "structure_after_r2SCAN": {"cell_angstrom": [10.5, 10.5, 30.0], "elements": "O O O O Si O O Si O Si O Si O O O O O Si Si O O Si Si Si O Si O O O Si O O O Si Si O O O Si O Si O O Si O Si O O Si O O O O O Si O O O O O O Si O Si Si O O O Si O O Si O O Hf O O O O O Hf O Hf Hf O O O Hf Hf O Hf Hf O O Hf Hf O O O O O O O O O Hf O O Hf Hf O O O O O O O Hf O O O Hf Hf Hf O Hf Hf O O O Hf O O O Hf O O O Hf O Hf O Hf O O O O O P O O O P O P O P O O O O O Ba Ba P O P O O", "tags": "1110101011001110101010100111111101010000011100000000000110011100111100011122121222121121222221111111221212212122121121211121112222122112211121221111111111111111111111111", "positions_angstrom": [[1.77, 6.667, 9.59], [7.71, 8.276, 9.612], [9.801, 2.195, 12.02], [5.884, 2.443, 5.477], [0.709, 1.55, 11.492], [0.564, 1.267, 5.392], [5.098, 0.704, 12.81], [8.22, 1.629, 8.277], [8.909, 6.015, 9.294], [3.091, 5.848, 10.08], [4.979, 0.571, 7.242], [3.121, 4.092, 7.66], [5.627, 8.574, 15.077], [0.423, 8.846, 9.903], [0.606, 7.915, 12.464], [8.508, 2.124, 5.237], [9.004, 9.243, 11.677], [9.2, 8.319, 5.854], [1.586, 8.188, 8.988], [8.0, 7.351, 5.248], [5.605, 0.819, 9.951], [5.835, 0.018, 8.495], [7.699, 8.282, 11.235], [1.862, 1.843, 8.754], [3.276, 1.653, 5.608], [4.296, 8.004, 8.965], [8.546, 1.99, 9.766], [3.587, 4.918, 8.902], [2.798, 4.685, 11.168], [10.828, 6.367, 12.878], [8.216, 4.18, 11.137], [10.384, 5.558, 11.54], [7.012, 6.582, 7.525], [8.902, 5.613, 10.868], [3.934, 6.487, 6.147], [2.998, 8.942, 9.265], [9.583, 1.3, 7.474], [5.411, 6.386, 5.452], [4.66, 1.943, 6.427], [0.157, 7.94, 5.205], [6.974, 6.236, 5.924], [0.78, 10.502, 11.959], [3.106, 2.226, 9.719], [8.427, 2.599, 11.229], [1.915, 0.639, 7.663], [9.534, 1.0, 5.87], [1.792, 3.168, 7.792], [2.84, 7.321, 5.288], [8.152, 7.243, 8.485], [7.395, 0.229, 8.089], [2.162, 9.77, 5.402], [4.149, 7.168, 7.588], [7.429, 4.682, 5.606], [3.195, 5.057, 6.372], [1.643, 8.293, 5.784], [4.698, 2.847, 11.529], [4.306, 6.937, 10.217], [9.048, 9.944, 5.603], [7.467, 2.858, 7.519], [8.073, 6.748, 11.66], [7.142, 1.887, 11.9], [5.575, 1.442, 11.48], [4.41, 3.12, 7.516], [1.981, 0.748, 6.017], [3.171, 3.098, 11.1], [0.699, 1.612, 9.86], [5.521, 8.98, 8.73], [2.022, 2.366, 12.048], [7.337, 3.072, 5.911], [9.196, 7.953, 7.457], [1.437, 8.235, 7.382], [0.107, 9.106, 11.481], [7.845, 1.681, 16.5], [1.847, 6.228, 19.51], [3.619, 1.517, 24.226], [1.866, 7.915, 24.65], [1.554, 1.16, 14.971], [3.622, 10.763, 22.642], [5.082, 4.155, 20.75], [7.12, 10.771, 22.638], [10.618, 1.518, 24.224], [7.119, 8.244, 22.839], [10.821, 5.413, 20.566], [7.119, 1.52, 24.223], [9.884, 1.35, 18.614], [10.514, 5.748, 16.724], [7.119, 2.994, 22.833], [10.54, 10.829, 20.4], [8.87, 9.357, 23.122], [8.87, 5.475, 24.595], [7.119, 6.77, 24.227], [1.871, 4.103, 23.124], [5.37, 5.474, 24.599], [1.749, 9.776, 20.947], [9.038, 3.144, 19.394], [8.944, 5.527, 15.701], [7.732, 3.829, 15.193], [4.039, 9.499, 18.795], [7.068, 2.675, 19.446], [7.621, 9.234, 16.447], [1.869, 5.473, 24.595], [10.62, 8.239, 22.829], [10.632, 4.312, 18.923], [8.872, 7.917, 24.649], [9.072, 4.299, 20.973], [8.87, 4.107, 23.121], [3.619, 8.236, 22.836], [8.935, 9.402, 20.97], [5.368, 9.355, 23.126], [3.576, 10.556, 20.393], [8.87, 10.725, 24.597], [1.868, 10.723, 24.593], [5.477, 9.697, 20.986], [3.619, 2.986, 22.834], [8.348, 3.998, 17.508], [1.623, 2.957, 17.445], [5.367, 7.916, 24.654], [5.102, 3.14, 18.988], [10.62, 2.989, 22.835], [4.946, 1.566, 20.287], [3.641, 4.495, 18.614], [8.727, 10.619, 17.519], [5.369, 4.106, 23.124], [5.67, 8.452, 19.372], [1.95, 1.432, 19.596], [1.739, 5.157, 17.666], [3.619, 6.766, 24.228], [7.119, 5.522, 22.64], [5.369, 2.666, 24.65], [5.371, 10.724, 24.599], [3.641, 8.109, 16.237], [8.868, 2.668, 24.648], [10.617, 10.767, 22.639], [2.771, 6.9, 17.302], [6.934, 11.455, 20.615], [10.62, 5.516, 22.638], [1.869, 2.664, 24.653], [4.786, 7.03, 20.212], [3.567, 5.469, 20.445], [1.732, 10.949, 17.412], [10.619, 6.769, 24.222], [1.926, 4.293, 21.109], [1.87, 9.352, 23.121], [3.622, 5.515, 22.643], [9.827, 9.262, 18.826], [7.235, 10.432, 18.942], [7.705, 7.851, 19.318], [5.922, 3.276, 17.004], [1.242, 10.568, 15.919], [9.69, 6.148, 14.009], [3.948, 4.644, 13.698], [8.956, 1.553, 20.867], [7.406, 3.175, 16.557], [7.422, 6.827, 15.889], [9.041, 8.329, 19.818], [10.252, 10.25, 16.1], [2.938, 5.494, 14.398], [2.422, 4.783, 15.667], [3.528, 6.89, 14.711], [9.885, 7.2, 20.277], [1.708, 5.772, 13.453], [2.108, 9.319, 15.681], [3.862, 2.314, 14.554], [7.323, 10.322, 13.715], [2.257, 1.776, 18.088], [6.483, 8.874, 11.993], [6.612, 8.108, 16.162], [5.645, 7.806, 17.352], [3.776, 1.791, 17.937]]}, "run_times": ["melt and quench of 2 cells with the learned potential PET-MAD, 64 runs (169 atoms): 2,009 to 7,471 s each on 4 vCPUs (AMD EPYC, Intel Xeon).", "r²SCAN relaxation, 128 runs (169 atoms): 152 to 1,384 s each on 16 vCPUs (AMD EPYC, Intel Xeon).", "HSE06 single point, 4 runs (169 atoms): 619 to 763 s each on 16 vCPUs (AMD EPYC)."]}